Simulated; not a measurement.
{"formula": "KCuHfTeSe2", "space_group": "P2_1/m", "property": "Bader charges", "method": {"name": "r²SCAN+rVV10, with Bader's analysis of the density", "program": "our DFT code", "known_error": "In our tests on over 100 crystals, our DFT code's and VASP's mean charges of an element differed by 0.01 e in the median, and by about 0.3 e at most, in perchlorates, where our DFT code's match a calculation with all the electrons."}, "notes": ["Sites are numbered by element in the order of the structure's list, and are given only where an element's atoms differ by 0.05 e or more.", "A Bader charge is not an oxidation state: in a salt it's usually smaller, and in an alloy it also counts how the atoms share the space.", "Our own script averages the atoms' charges, and gives any maximum of the density on a bond between two like atoms of a non-metal or metalloid to those atoms.", "Electrons between the atoms, as in an electride, count as an atom's unless the density has a maximum there.", "The values leave out spin–orbit coupling.", "The remaining notes are on the crystal's structure and ground state.", "r²SCAN+rVV10 puts Cu's and Ag's filled d levels too high, so such a compound's gap is typically 0.6 to 1.1 eV too narrow, and can close."], "values": {"mean_charges_e": {"K": 0.81, "Cu": 0.2, "Hf": 2.03, "Te": -0.74, "Se": -1.15}, "charges_of_unlike_sites_e": {"Se1": -1.11, "Se2": -1.18}, "mean_basin_volumes_Å3": {"K": 20.8, "Cu": 14.3, "Hf": 13.6, "Te": 39.8, "Se": 32.8}}, "structure": {"cell": {"a": 8.564, "b": 3.932, "c": 9.783, "beta": 110.73}, "sites": [["K", "2e", 0.2842, 0.25, 0.2647], ["Cu", "2e", 0.4185, 0.25, 0.9048], ["Hf", "2e", 0.8166, 0.25, 0.3391], ["Te", "2e", 0.7492, 0.25, 0.037], ["Se", "2e", 0.3884, 0.25, 0.6463], ["Se", "2e", 0.9554, 0.25, 0.6365]], "relaxed_in": "r²SCAN+rVV10", "starting_structure": "a calculated one from the Open Quantum Materials Database"}, "ground_state": {"method": "r²SCAN+rVV10", "program": "our DFT code", "energy_above_hull_meV_per_atom": 0, "magnetic_order": "none"}, "run_times": {"this_property": ["Our DFT code, r²SCAN+rVV10 single point with Bader charges (12 atoms, 300 k-points): 38 s on 16 vCPUs (Intel Xeon)."]}}